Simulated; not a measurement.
{"formula": "LiBa2ReN4", "space_group": "P2_1/m", "property": "point defect", "of": {"defect": "Ba vacancy", "site": ["Ba", "2e", 0.6912, 0.25, 0.4217]}, "method": {"name": "r²SCAN supercell at one k-point, searched from several starting structures in PBEsol, corrected for its size, and set against HSE06's band edges", "program": "VASP 6.6.1, with our DFT code for the band edges and the permittivity, and pydefect 0.10.1 for the correction"}, "notes": ["Only the nearest neighbours are listed, so longer bonds may be left out.", "The remaining notes are on the crystal's structure and ground state.", "The gap in r²SCAN is typically 20 to 30% too narrow, by our tests."], "caution": "Some of these results are doubtful; see the notes after them.", "values": {"stable_charges": null, "transition_levels": null, "formation_energy_with_fermi_level_at_valence_band_top_eV": null, "formation_energy_with_fermi_level_in_mid_gap_eV": null}, "structure": {"cell": {"a": 6.54, "b": 6.002, "c": 7.485, "beta": 109.71}, "sites": [["Li", "2e", 0.15, 0.25, 0.3644], ["Ba", "2e", 0.6912, 0.25, 0.4217], ["Ba", "2e", 0.7647, 0.25, 0.946], ["Re", "2e", 0.2073, 0.25, 0.7861], ["N", "2e", 0.3727, 0.25, 0.0337], ["N", "2e", 0.3793, 0.25, 0.6343], ["N", "4f", 0.032, 0.0077, 0.7347]], "relaxed_in": "r²SCAN", "starting_structure": "a calculated one from the Materials Project"}, "ground_state": {"method": "r²SCAN", "program": "our DFT code", "energy_above_hull_meV_per_atom": 0, "magnetic_order": "none"}, "notes_on_the_results": {"notes": ["Charges from +2 to −2 were calculated, in a supercell of 64 atoms whose images lie 10.1 Å apart. There, at one mean-value k-point, away from Γ, VASP relaxed 31 defect structures with PBEsol, and then, with r²SCAN, the best at each charge that the defect held. A relaxation stops, often at its first step in the second functional, once it is predicted to gain under 4 meV more in the first or 8 meV in the second, and that gain is counted. One that runs out of steps may have up to 50 meV left. The size correction (after Kumagai and Oba) uses a static permittivity of 12.5 to 14.1 by axis. Of two sites it is on the one that is lowest at a charge of −2, by 0.71 eV in PBEsol. Its other charges were started only there, and on another site its levels may differ.", "The band edges are HSE06's, by our DFT code, 2.8 eV apart. Aligned by the mean electrostatic potential, HSE06's valence-band top lies 0.46 eV below r²SCAN's, and its conduction-band bottom 0.23 eV above r²SCAN's, whose gap is 2.13 eV with the supercell's settings. These values leave out spin–orbit coupling, which hardly changes the ground state's gap. Unless it is said below, a deep level stays put while those edges move, so its depth changes by that edge's shift.", "The defect's levels aren't settled, since at a charge of +2 the whole cell rearranged. Started from the same rearrangement, the perfect supercell gains nothing that matters in PBEsol, so the rearrangement is the defect's own, and reaches too far for this cell.", "The study goes on without counting those runs of the defect, so none of the numbers below is settled. As the Fermi level rises through the gap, the defect's charge goes from +2 to 0, then −1, then −2. (+2/0) isn't settled: at a charge of +1, its electron might trap itself in so polar a crystal, and no distortion that would trap it was calculated. Whatever that state's energy, the charges +2 and 0 cross 0.42 eV above the valence-band top and 2.40 eV below the conduction-band bottom. The charge of 0 may not be stable at all, since the state at a charge of +1 may lie lower. (0/−1) isn't settled: it comes out 0.48 eV above the valence-band top and 2.35 eV below the conduction-band bottom, but would move towards the trapped hole's level by as much as that one is too deep. The crossing (0/−2) doesn't depend on that, and lies 0.75 eV above the valence-band top. (−1/−2) lies 1.03 eV above the valence-band top and 1.80 eV below the conduction-band bottom: its hole traps itself on and around one N (one with 4 Ba and 1 Re neighbours). That comes from the closed shell's own orbital, counted from the band edge, which avoids the self-interaction that spreads such a carrier. This level moves with that edge, so HSE06's shift is no part of its depth. In our tests a carrier that spreads this far over its neighbours came out 0.2 to 0.3 eV too deep in a cell of the usual size.", "At a charge of −2, its 8 nearest N (at first 2.91 to 3.04 Å away) move about 0.1 Å outwards, its 4 nearest Li (at first 3.17 to 3.42 Å away) move by 0.1 to 0.6 Å inwards, and its 2 nearest Re (at first 3.54 Å away) move by under 0.05 Å on average. At a charge of 0, one N atom nearby moves 1.1 Å, and then has 1 N at 1.45 Å, while 2 other N atoms move 0.6 to 0.8 Å. At a charge of +2, one N atom nearby moves 3.1 Å, into the empty site, and then has 2 N at 1.33 Å. At a charge of −1 the defect has the trapped hole. 35% of its orbital is on one N, with 36% in all on two more N nearby. The first N's bond to Re, of 1.81 Å, lengthens by 0.01 Å, and its 4 bonds to Ba, of 2.80 to 3.26 Å, lengthen by between 0.03 and 0.11 Å.", "Formation energy, not settled: 3.39 eV with the Fermi level in mid-gap (3.87 eV at the valence-band top and 0.57 eV at the conduction-band bottom), under the conditions of growth that favour the defect most, with a chemical potential, counted from the element at 0 K, of −1.58 eV for Ba, in equilibrium with N₂ gas at 1000 K and 1 bar, elemental Re and solid Li₅ReN₄ from the Materials Project. Under the conditions that favour it least, it costs 1.58 eV more.", "At a charge of −1 the defect can capture an electron from the conduction-band bottom, which frees 1.80 eV. Its luminescence isn't settled, since its levels aren't, so these numbers are only for information. The atoms then move, by 2.3 amu^½ Å in mass-weighted distance, and give 0.42 eV to phonons, so the emission peaks at 1.38 eV. Of that relaxation, 0.22 eV is the correction for the cell's size, mostly for the ions' polarisation beyond it. The motion and its forces are only those within the cell. By the forces that set off that motion, the phonons' mean energy is 49 meV, and so the Huang–Rhys factor is 8.5. That makes the band 0.34 eV wide at half its height in the cold, and 0.39 eV at 300 K. The two states' parabolas cross 1.1 eV up, which is the classical barrier to capture without light. Any error in HSE06's gap passes into these energies.", "At a charge of +2 at least one starting structure didn't settle, or rearranged the whole cell, and is left out. At a charge of 0 or above, the vacancy's holes can bond the anions around it in many ways. So further starting structures brought those anions together, or moved one towards the empty site. The most promising new structures, if any, were also relaxed in r²SCAN, and count where it finds them clearly lower. A still lower one isn't ruled out.", "These further numbers aren't settled. Another state at a charge of +2 isn't counted, since the whole cell rearranged. A state at a charge of +1 isn't counted, since this method can't put a further, loosely held hole on the same footing as the trapped first one. If they are counted, then by r²SCAN's own states, at +2, +1, 0, −1 and −2, without the trapped one, (+2/−2) lies 0.75 eV above the valence-band top, and the metastable (+2/+1) lies 0.82 eV above the valence-band top."], "on_the_method": {"known_error": "This sort of defect wasn't checked systematically, but donors' levels deeper than 0.1 eV were 0.4 eV from measured ones on average, and anion vacancies' 0.6 eV; formation energies were 0.5 eV off for Schottky and Frenkel pairs, nearly all in halides, and a like calculation of neutral oxygen vacancies was 0.8 eV off."}}, "run_times": {"this_property": ["Our DFT code, r²SCAN single point (16 atoms, 36 k-points): 10 s on 4 vCPUs (AMD EPYC).", "Our DFT code, HSE06 single point with band energies (16 atoms, 36 k-points, bands at 2 k-points): 1.7 min on 16 vCPUs (AMD EPYC).", "Our DFT code, r²SCAN single point with band energies (16 atoms, 80 k-points, bands at 4 k-points): 13 s on 4 vCPUs (AMD EPYC).", "Our DFT code, r²SCAN DFPT Γ-point phonons, permittivity and Born charges with their ground state (16 atoms, 60 k-points, further k-points of its own for the field's response): 42 s on 16 vCPUs (AMD EPYC).", "pydefect, finite-size charge corrections, 32 runs: 2 to 5 s each on 4 vCPUs, summing to 86 s.", "Its runs, timed or not, include those on the perfect crystal, and any on an element, but not those behind its hull of competing phases."]}}